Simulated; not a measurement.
{"formula": "Au2In2Bi", "space_group": "Cmc2_1", "property": "orbital make-up of the electronic states", "method": {"name": "r²SCAN, with Löwdin's projections of the states", "program": "our DFT code", "known_error": "In our tests on 61 crystals, our DFT code and VASP agreed within 0.05 eV on a centre and 1 point on a share nine times in ten, but another choice of orbitals often changes a share by 10 to 60% of itself, and typically moves a centre by 0.1 eV, or by 0.3 for an early metal's d and 0.7 for a metal's p."}, "notes": ["Our DFT code projects the states on free atoms' orbitals, made orthogonal by Löwdin's method, and our own script averages over energy, so counts and shares are approximate.", "A shell's centre is the mean energy of the middle 80% of its filled states, over all its element's atoms, and its marks are the means around their 10% and 90% points. Its count includes its share of the bonds, so a formally empty shell has one too.", "Energies are from the Fermi level, and states are counted down to −12 eV, or −17 for In 5s, In 5p, Bi 6s and Bi 6p. A shell may have gaps between its marks, so its centre is a mean and needn't be a level. Weight in a distant band can pull a mark far out, and the centre too.", "Densities of states are of both spins, and are converged to about 5%, except beside narrow peaks and in dips. Those at the Fermi level are averaged over about 0.1 eV, so beside a steep edge they take in its tail.", "The rest of the states lies in shells that aren't named, such as most elements' outer s, or in no orbital, as between the atoms. Most metals' empty p shells aren't projected on, so their neighbours' counts and shares take in part of that weight.", "These states are calculated without spin–orbit coupling, which would split Au 5d, Bi 6p and In 5p."], "structure": {"cell": {"a": 4.224, "b": 19.203, "c": 5.844}, "sites": [["Au", "4a", 0, 0.1506, 0], ["Au", "4a", 0, 0.329, 0.1572], ["In", "4a", 0, 0.2737, 0.7093], ["In", "4a", 0, 0.4542, 0.453], ["Bi", "4a", 0, 0.0869, 0.4444]], "relaxed_in": "r²SCAN", "starting_structure": "a calculated one from the Alexandria database"}, "values": {"filled_shells": {"Au 5d": {"electrons_per_atom": 9.6, "centre_eV": -5.01, "lower_mark_eV": -6.2, "upper_mark_eV": -3.7}, "In 5s": {"electrons_per_atom": 1.4, "centre_eV": -5.1, "lower_mark_eV": -8.1, "upper_mark_eV": -1.0}, "In 5p": {"electrons_per_atom": 1.9, "centre_eV": -3.7, "lower_mark_eV": null, "upper_mark_eV": -0.6}, "Bi 6s": {"electrons_per_atom": 1.9, "centre_eV": -10.91, "lower_mark_eV": -12.1, "upper_mark_eV": -4.1}, "Bi 6p": {"electrons_per_atom": 3.0, "centre_eV": -3.18, "lower_mark_eV": -6.6, "upper_mark_eV": -0.6}}, "states_at_the_fermi_level_per_eV_per_atom": 0.34, "mean_states_per_eV_per_atom_in_ranges_from_the_fermi_level": {"−1.5 to 0 eV": 0.39, "−0.3 to 0 eV": 0.37, "0 to 0.3 eV": 0.33, "0 to 1.5 eV": 0.39}, "shares_at_the_fermi_level_percent": {"In 5p": 33, "Bi 6p": 28, "In 5s": 16, "Au 5d": 9, "Bi 6s": 2, "the rest": 13}, "states_at_the_fermi_level_per_eV_per_atom_of_its_element": {"Au 5d": 0.071, "In 5s": 0.13, "In 5p": 0.28, "Bi 6s": 0.034, "Bi 6p": 0.47}}, "ground_state": {"method": "r²SCAN", "program": "our DFT code", "energy_above_hull_meV_per_atom": 87, "magnetic_order": "none"}, "notes_on_the_results": {"notes": ["Part of In 5p lies far down, among the s bands, which pull its lower mark down to −8.9 eV, so that isn't given as a value.", "Within 1.5 eV of the Fermi level the density of states, per eV and atom and averaged over about 0.1 eV, is highest (0.49) at the lower end of that range. Within 1.5 eV of the Fermi level it is lowest (0.33) at +0.10 eV."]}, "run_times": {"this_property": ["Our DFT code, r²SCAN single point with density of states (10 atoms, 486 k-points, 2,816-point k-mesh for the density of states): 2.1 min on 16 vCPUs (AMD EPYC)."]}}